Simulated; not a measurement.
{"formula": "LiCaTmF6", "space_group": "P4_2nm", "property": "relaxed structure and formation energy", "method": {"name": "r²SCAN", "program": "our DFT code", "known_error": "On compounds of trivalent lanthanides with 4f in the core in our tests, it missed measured volumes by 1.5% and five formation enthalpies by 0.1 eV per atom on average. Its competing phases and elements may have used any of our builds. Put on one zero, their energies agreed within 0.13 meV per atom in nine of ten, but about one magnetic run in fifty ended in another state."}, "notes": ["A learned potential took the relaxation's first steps, and DFT finished it. No distortion of lower symmetry was looked for, except any that an order of spins or orbitals brings, so the crystal may be unstable against one.", "The hull is built from a list of measured and predicted phases of these elements, in the same method. Most of those were relaxed by a learned potential and then loosely by DFT, which in a few left the potential's cell as it was.", "A label such as F1 counts that element's sites, in the structure's order.", "The formation energy is relative to bcc Li, fcc Ca, hcp Tm (taken without spin, though weak 5d moments would lower that metal by about 25 meV per atom in r²SCAN with 4f frozen) and F₂ molecules.", "Our list of phases has no other structure of this formula, so none was compared.", "Tm is calculated as trivalent, with its 4f electrons held in the core, so their moment and levels are left out. Its PAW file is pslibrary's, regenerated with an added f projector that was set by agreement with VASP.", "Holding 4f in the core leaves false steps in formation energy from one lanthanide to the next. The energy above the hull mostly cancels these steps. A frozen 4f shell overstates the lanthanides' contraction. In our r²SCAN tests against measured cells, insulators' volumes were typically 2% too large with Pr or Nd and 1 to 2% too small with Dy to Tm, against 0.5% too large with Y, La or Lu. Tm's empty 4f level may really lie below the conduction band, and narrow the gap.", "The gap in r²SCAN is usually too narrow, unless a real 4f level lies inside it."], "structure": {"cell": {"a": 4.992, "c": 10.065}, "sites": [["Li", "2a", 0, 0, 0], ["Ca", "2a", 0, 0, 0.3307], ["Tm", "2a", 0, 0, 0.6644], ["F", "4c", 0.1859, 0.1859, 0.8314], ["F", "4c", 0.1982, 0.1982, 0.1565], ["F", "4c", 0.2022, 0.2022, 0.5066]], "relaxed_in": "r²SCAN", "before_relaxation": {"source": "a calculated one from the Alexandria database", "space_group": "P4_2nm", "cell": {"a": 5.072, "c": 10.175}, "sites": [["Li", "2a", 0, 0, 0], ["Ca", "2a", 0, 0, 0.3309], ["Tm", "2a", 0, 0, 0.6648], ["F", "4c", 0.1866, 0.1866, 0.8308], ["F", "4c", 0.1995, 0.1995, 0.158], ["F", "4c", 0.2004, 0.2004, 0.5072]]}}, "values": {"formation_energy_eV_per_atom": -4.046, "energy_above_hull_meV_per_atom": 112, "band_gap_eV": 7.85, "gap_is_direct": true, "least_direct_gap_eV": 7.85, "density_g_per_cm3": 4.37, "volume_Å3_per_atom": 13.93, "magnetic_order_without_4f_moments": "none", "dimensions_of_bonding": 3, "is_polar": true, "nearest_neighbours_Å": {"Li–F": 2.1, "Tm–F": 2.13, "Ca–F": 2.22}, "neighbours": {"Li": "6 F (2 at 2.10, 2 at 2.11 and 2 at 2.14 Å) [LiF₆ octahedron, angles 75 to 101°]", "Ca": "6 F (2 at 2.22, 2 at 2.24 and 2 at 2.27 Å) [CaF₆ octahedron, angles 77 to 103°]", "Tm": "6 F (4 at 2.13 and 2 at 2.14 Å) [TmF₆ octahedron, angles 76 to 100°]", "F1": "1 Tm at 2.13 Å, 1 Li at 2.14 Å and 1 Ca at 2.22 Å", "F2": "1 Li at 2.11 Å, 1 Tm at 2.13 Å and 1 Ca at 2.24 Å", "F3": "1 Li at 2.10 Å, 1 Tm at 2.14 Å and 1 Ca at 2.27 Å"}, "shortest_distances_of_other_pairs_Å": {"Li–Ca": 3.33, "Ca–Tm": 3.36, "Li–Tm": 3.38}, "lowest_mixture_of_other_formulas": [{"formula": "LiTmF4", "space_group": "I4_1/a", "share_of_atoms": 0.667, "formation_energy_eV_per_atom": -4.114, "structure_is_by_analogy": true}, {"formula": "CaF2", "space_group": "Fm-3m", "share_of_atoms": 0.333, "formation_energy_eV_per_atom": -4.245, "structure_is_from": "the Materials Project"}], "energy_above_that_mixture_meV_per_atom": 112}, "notes_on_the_results": {"notes": ["Through its 6 F, Li shares edges with 1 Ca and 1 Tm, and corners with 4 Ca and 4 Tm. Through its 6 F, Ca shares edges with 1 Li and 1 Tm, and corners with 4 Li and 4 Tm. Through its 6 F, Tm shares edges with 1 Li and 1 Ca, and corners with 4 Li and 4 Ca.", "No moments survive from a start with parallel spins.", "The band gap is direct, at Γ."]}, "run_times": {"relaxation_and_ground_state": ["The learned potential PET-OMat, first guess at the structure, which DFT may not use (18 atoms): 8 s on 4 vCPUs (Intel Xeon).", "Our DFT code, r²SCAN single point, 2 runs (18 atoms): 26 s (75 k-points, spin-polarised) and 27 s (144 k-points) on 4 vCPUs (Intel Xeon).", "Our DFT code, r²SCAN relaxation (18 atoms, 75 k-points, 5 steps): 21 s on 16 vCPUs (Intel Xeon).", "Our DFT code, r²SCAN single point with band energies (18 atoms, 75 k-points, bands at 46 k-points): 15 s on 16 vCPUs (Intel Xeon).", "Our DFT code, r²SCAN single point with band energies (18 atoms, 75 k-points, bands at 3 k-points): 15 s on 4 vCPUs (Intel Xeon).", "Together these used 15 vCPU-minutes."]}}